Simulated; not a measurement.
{"formula": "PbBiO(AsO4)", "space_group": "C2/m", "property": "quasiparticle band gap", "method": {"name": "G₀W₀ from r²SCAN, without phonons or spin–orbit coupling, but for the values that name the coupling", "program": "dft", "known_error": "In our tests on nine simple compounds of Tl, Pb or Bi, G₀W₀ from r²SCAN was 0.3 eV too wide on average with spin–orbit coupling."}, "notes": ["For the gap with spin–orbit coupling, each band edge is moved as the coupling moves it in r²SCAN.", "Excitons absorb light below this gap: by some tens of meV in a covalent semiconductor, by up to several tenths of an eV in an oxide, and by 1 to 4 eV where molecular ions or separate groups, such as NO₂⁻ or VO₄³⁻, hold them.", "The DFT code gives the quasiparticle levels, and our own scripts extrapolate them in plane waves and k-points and interpolate them onto a denser mesh of k-points.", "Coordinates of k are in the reciprocal axes of the conventional cell.", "The remaining notes are on the crystal's structure and ground state.", "A real form can lie above another if it is made at high pressure or temperature. DFT can also misrank two forms, as r²SCAN puts rutile above anatase, and hcp Co above bcc."], "caution": "Some of these results are doubtful; see the notes after them.", "values": {"band_gap_eV": 4.33, "gap_type": "indirect, but nearly direct", "valence_top_at": "near k = (1, 0.27, −0.5)", "conduction_bottom_at": "zone-boundary point k = (1, 0, −0.5)", "least_direct_gap_eV": 4.36, "least_direct_gap_at": "zone-boundary point k = (1, 0, −0.5)", "numerical_error_eV": 0.08, "quasiparticle_weight_at_valence_top": 0.77, "quasiparticle_weight_at_conduction_bottom": 0.83, "gap_between_the_same_states_in_r²SCAN_eV": 2.99, "gap_between_the_same_states_with_bare_exchange_eV": 10.8, "band_gap_with_spin_orbit_eV": 4.11, "least_direct_gap_with_spin_orbit_eV": 4.14}, "structure": {"cell": {"a": 13.301, "b": 5.531, "c": 7.086, "beta": 112.44}, "sites": [["Pb", "4i", 0.1618, 0, 0.1241], ["Bi", "4i", 0.486, 0, 0.746], ["As", "4i", 0.1623, 0, 0.6509], ["O", "4g", 0, 0.2651, 0], ["O", "4i", 0.0863, 0, 0.3991], ["O", "4i", 0.2972, 0, 0.697], ["O", "8j", 0.1401, 0.247, 0.7729]], "relaxed_in": "r²SCAN", "starting_structure": "a calculated one from the Materials Project"}, "ground_state": {"method": "r²SCAN", "program": "dft", "energy_above_hull_meV_per_atom": 14, "band_gap_eV": 2.99, "band_gap_with_spin_orbit_eV": 2.77, "magnetic_order": "none"}, "notes_on_the_results": {"notes": ["Other k-points, in another valley or along a flat band, lie so near an edge in energy that whether the gap is direct is too close to tell. Taken at face value, the valence band is 0.03 eV lower at the zone-boundary point k = (1, 0, −0.5) than at a point near k = (1, 0.27, −0.5).", "On 32 k-points, with the screening and the empty bands cut off at 100 eV, G₀W₀'s gap is an unconverged 3.96 eV. Extrapolating the mesh, from 12 and 32 points, changes that by −0.01 eV. Extrapolating the basis, by runs with harder PAW files and cutoffs of up to 260 eV on a coarser mesh, and by a remainder that is fitted to higher cutoffs in small cells, changes it by +0.38 eV. An edge lies between the mesh's points, where the correction is interpolated. The numerical error is about ±0.08 eV, mostly from the basis.", "The remaining notes are on the crystal's structure and ground state.", "The crystal lies 14 meV per atom above another structure of this formula, one from OQMD in space group P-1."]}, "run_times": {"this_property": ["G₀W₀@r²SCAN quasiparticle energies with their ground state, 3 runs (16 atoms): from 30 s (6 k-points, 621 bands, 100 eV screening cutoff) to 68 s (6 k-points, 679 bands, 105 eV screening cutoff) on 4 vCPUs (Intel Xeon), summing to 2.5 min.", "G₀W₀@r²SCAN quasiparticle energies with their ground state, 2 runs (16 atoms): 35 s (32 k-points, 621 bands, 100 eV screening cutoff) and 46 s (6 k-points, 1,249 bands, 165 eV screening cutoff) on 16 vCPUs (Intel Xeon).", "G₀W₀@r²SCAN quasiparticle energies with their ground state (16 atoms, 6 k-points, 2,383 bands, 260 eV screening cutoff): 55 s on 60 vCPUs (Intel Xeon).", "r²SCAN single point with band energies, 2 runs (16 atoms, 48 k-points): 16 s (bands at 1 k-point) and 17 s (bands at 10 k-points) on 4 vCPUs (Intel Xeon).", "r²SCAN+SOC single point with band energies (16 atoms, 48 k-points, with a search for the band edges over many further k-points): 23 s on 16 vCPUs (Intel Xeon).", "Together these used 95 vCPU-minutes."]}}